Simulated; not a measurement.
{"formula": "Sr2PdAu4Ga3", "space_group": "P-4m2", "property": "electric field gradients and quadrupole couplings", "method": {"name": "r²SCAN", "program": "dft", "known_error": "These runs use's own PAW data, which differ from the ground state's."}, "notes": ["The gradients are for atoms at rest. Vzz is the tensor's principal value of largest size. A coupling is the size of eQVzz/h, for the isotope's tabulated quadrupole moment Q (Stone, IAEA, INDC(NDS)-0833, 2021). A site's number counts its element's sites in the structure's order.", "Spin–orbit coupling is left out, which can move the gradients at and beside Au. In our tests it moved some heavy elements' by next to nothing, and Bi's in Bi₂Se₃ by over half."], "caution": "Some of these results are doubtful; see the notes after them.", "values": {"sites": {"Sr": {"Vzz_1e21_V_per_m2": 1.07, "asymmetry": 0.24, "isotope": "87Sr", "quadrupole_coupling_size_MHz": 7.89, "highest_NQR_line_MHz": 1.31}, "Pd": {"Vzz_1e21_V_per_m2": null}, "Au1": {"Vzz_1e21_V_per_m2": 5.42, "asymmetry": 0.0, "Vzz_axis": "along c", "isotope": "197Au", "quadrupole_coupling_size_MHz": 71.7, "highest_NQR_line_MHz": 35.8}, "Au2": {"Vzz_1e21_V_per_m2": 4.43, "asymmetry": 0.0, "Vzz_axis": "along c", "isotope": "197Au", "quadrupole_coupling_size_MHz": 58.6, "highest_NQR_line_MHz": 29.3}, "Au3": {"Vzz_1e21_V_per_m2": -9.96, "asymmetry": 0.1, "Vzz_axis": "along c (towards a neighbouring Ga)", "isotope": "197Au", "quadrupole_coupling_size_MHz": 132, "highest_NQR_line_MHz": 66.0}, "Ga1": {"Vzz_1e21_V_per_m2": -3.05, "asymmetry": 0.0, "isotope": "69Ga", "quadrupole_coupling_size_MHz": 12.6, "highest_NQR_line_MHz": 6.3}, "Ga2": {"Vzz_1e21_V_per_m2": -1.73, "asymmetry": 0.04, "isotope": "69Ga", "quadrupole_coupling_size_MHz": 7.14, "highest_NQR_line_MHz": 3.57}}}, "structure": {"cell": {"a": 4.453, "c": 10.782}, "sites": [["Sr", "2g", 0, 0.5, 0.2452], ["Pd", "1a", 0, 0, 0], ["Au", "1c", 0.5, 0.5, 0.5], ["Au", "1d", 0, 0, 0.5], ["Au", "2g", 0, 0.5, 0.8582], ["Ga", "1b", 0.5, 0.5, 0], ["Ga", "2g", 0, 0.5, 0.6239]], "relaxed_in": "r²SCAN", "starting_structure": "a calculated one from the Alexandria database"}, "ground_state": {"method": "r²SCAN", "program": "dft", "energy_above_hull_meV_per_atom": 82, "magnetic_order": "none"}, "notes_on_the_results": {"notes": ["In 10²¹ V/m², Vzz comes out as +0.44 (asymmetry 0.00) at Pd. That isn't given as a value, since it changes much with the k-points.", "By Löwdin's projections in the DFT code, Au1's d orbitals hold 9.60 electrons, and dxy + dx²−y² − (dxz + dyz)/2 − dz² is 0.00, with z along the axis of Vzz; Au2's d orbitals hold 9.60 electrons, and dxy + dx²−y² − (dxz + dyz)/2 − dz² is 0.00, with z along the axis of Vzz; Au3's d orbitals hold 9.62 electrons, and dxy + dx²−y² − (dxz + dyz)/2 − dz² is +0.04, with z along the axis of Vzz. These counts move charge from anions to cations, so they compare only between sites with like neighbours, and to about 0.03 electron. A positive imbalance makes Vzz more positive, but uneven p orbitals, which aren't counted, often outweigh it.", "The gradient at Au1, Au2 and Au3 is less sure than the known error says. Those of linear gold(I) were 11 to 38% too small, and those of square-planar gold(III) up to 1.9 mm/s off, most of all where the measured one is near zero.", "At Sr, Ga1 and Ga2, a coarser mesh of k-points may change the gradient by up to a quarter, or by 0.04 × 10²¹ V/m² where it is small."]}, "run_times": {"this_property": ["r²SCAN single point with electric field gradients (10 atoms, 1,960 k-points): 1.8 min on 4 vCPUs (Intel Xeon).", "r²SCAN single point with electric field gradients on a coarser k-mesh as a check (10 atoms, 864 k-points): 49 s on 4 vCPUs (Intel Xeon).", "r²SCAN single point (10 atoms, 384 k-points): 76 s on 4 vCPUs (Intel Xeon).", "Together these used 15 vCPU-minutes."]}}